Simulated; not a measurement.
{"formula": "AgCu3In4Te8", "space_group": "P1", "property": "surface energy and band edges", "of": {"face": "(-2 1 1)", "terminations": ["half a plane of Te, with 2 Te at 1.92 Å beneath it as cut", "half a plane of Te, with AgCu3In4Te4 at 0.15 Å beneath it as cut"]}, "method": {"name": "r²SCAN+rVV10 on a slab", "program": "dft", "known_error": "In our r²SCAN tests on ten faces, ionisation energies were 0.8 eV too low on average and up to 1.7 (MgO and ZnO), and seven faces' affinities 0.4 eV off on average and up to 1.2; the surface energy is untested."}, "notes": ["The band edges are the crystal's own, and leave out the face's states in the gap, which either side may hold.", "The cut leaves half of one plane on each side, and a face that ends in a whole plane can have very different values.", "The slab's two sides differ, so its energy and stress are their means, and any pair of numbers is in the order of the terminations.", "The slab is bare and stoichiometric. A learned potential (PET-OMat) chose its cut and starting positions, from which r²SCAN+rVV10 relaxed it, with its middle held. A reconstruction may have been missed.", "The remaining notes are on the crystal's structure and ground state.", "The ground state's two gaps alone don't show whether spin–orbit coupling has inverted the bands.", "r²SCAN+rVV10 puts Cu's and Ag's filled d levels too high, so such a compound's gap is typically 0.6 to 1.1 eV too narrow, and can close.", "With spin–orbit coupling a gap in r²SCAN+rVV10 is usually too narrow, unless the bands are inverted, so it needn't be nearer the real one than the gap without."], "caution": "Some of these results are doubtful; see the notes after them.", "structure": {"cell": {"a": 6.255, "b": 7.669, "c": 11.719, "alpha": 77.33, "beta": 74.52, "gamma": 65.94}, "sites": [["Ag", "1a", 0, 0, 0], ["Cu", "1a", -0.002, 0.5024, 0.4978], ["Cu", "1a", 0.7463, 0.1274, 0.3798], ["Cu", "1a", 0.7517, 0.6254, 0.8675], ["In", "1a", 0.2471, 0.3764, 0.1273], ["In", "1a", 0.2506, 0.8768, 0.6197], ["In", "1a", 0.5002, 0.2561, 0.7444], ["In", "1a", 0.4981, 0.7466, 0.2529], ["Te", "1a", 0.0875, 0.813, 0.4357], ["Te", "1a", 0.1013, 0.3305, 0.9322], ["Te", "1a", 0.3682, 0.2085, 0.5452], ["Te", "1a", 0.4005, 0.6872, 0.0475], ["Te", "1a", 0.6386, 0.064, 0.1994], ["Te", "1a", 0.6573, 0.5658, 0.6828], ["Te", "1a", 0.8674, 0.9218, 0.8163], ["Te", "1a", 0.8731, 0.4206, 0.3301]], "relaxed_in": "r²SCAN+rVV10", "starting_structure": "a calculated one from the Materials Project", "slab": {"atoms": 128, "thickness_A": 17.7, "surface_cell": {"a": 12.52, "b": 18.78, "gamma": 70.6}}}, "values": {"mean_surface_energy_J_per_m2": 0.54, "ionisation_energy_eV": [4.91, 4.84], "electron_affinity_eV": [4.45, 4.38], "empty_surface_states_below_conduction_bottom_eV": 0.3, "mean_tensile_surface_stress_averaged_over_directions_N_per_m": 0.6, "outer_atoms_move_out_from_slab_middle_A": [{"Te": -0.64}, {"Te": -0.05}]}, "ground_state": {"method": "r²SCAN+rVV10", "program": "dft", "energy_above_hull_meV_per_atom": 2, "magnetic_order": "none"}, "notes_on_the_results": {"notes": ["Relaxing forms new Ag–In bonds of 2.77 Å.", "It moves Te atoms by up to 2.4 Å, so the values are of a face that has rearranged, and may no longer end as it was cut.", "HSE06 wasn't run on this slab, and so gives no band edges, but it gives the crystal a gap of 1.00 eV.", "The cut breaks 4.5 In–Te (2.80 to 2.83 Å), 2.3 Cu–Te (2.56 to 2.58 Å) and 1.4 Ag–Te (2.75 to 2.76 Å) bonds per nm², for the two new faces together.", "The values leave out spin–orbit coupling, which takes the crystal's gap from 0.46 to 0.28 eV, and can move both band edges. If it inverts the bands, the real face may have states that cross the gap.", "Another cut of this face gives 0.48 J/m², as the mean of its two sides."]}, "run_times": {"this_property": ["The learned potential PET-OMat, first guess at the structure, which DFT may not use (16 atoms): 7 s on 4 vCPUs (AMD EPYC).", "The learned potential PET-OMat, screening and relaxations of candidate slabs, 5 runs (at most 128 atoms): from 87 s (1 face) to 6.0 min (20 faces) on 16 vCPUs (AMD EPYC), summing to 13 min.", "r²SCAN+rVV10 single point, 31 runs: from 21 s (16 atoms, 80 k-points) to 12 min (128 atoms, 15 k-points, cell with vacuum) on 16 vCPUs, summing to 1.7 h.", "r²SCAN+rVV10 single point, 2 runs (16 atoms): 85 s (64 k-points) and 2.5 min (96 k-points) on 4 vCPUs (Intel Xeon).", "r²SCAN+rVV10 relaxation in a fixed cell, 8 runs (cell with vacuum): from 73 s (48 atoms, 6 k-points, 5 steps) to 6.7 min (128 atoms, 4 k-points, 7 steps) on 16 vCPUs (AMD EPYC), summing to 27 min.", "r²SCAN+rVV10 single point with band energies, 6 runs: from 15 s (16 atoms, 40 k-points, bands at 1 k-point) to 11 min (128 atoms, 6 k-points, bands at 10 k-points, cell with vacuum) on 16 vCPUs (AMD EPYC), summing to 33 min.", "HSE06 single point with band energies (16 atoms, 32 k-points, bands at 3 k-points): 53 s on 32 vCPUs (AMD EPYC).", "HSE06 single point (16 atoms, 32 k-points): 6.6 min on 32 vCPUs (AMD EPYC).", "HSE06 single point, 2 runs (48 atoms, 6 k-points, cell with vacuum): 9.2 to 15 min each on 16 vCPUs.", "Together these used 58 vCPU-hours.", "These runs were for 8 cuts of its faces together."]}}